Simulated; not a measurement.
{"formula": "Sc3SeI4Cl3", "space_group": "P3m1", "property": "Bader charges", "method": {"name": "r²SCAN+rVV10, with Bader's analysis of the density", "program": "our DFT code", "known_error": "In our tests on over 100 crystals, our DFT code's and VASP's mean charges of an element differed by 0.01 e in the median, and by about 0.3 e at most, in perchlorates, where our DFT code's match a calculation with all the electrons."}, "notes": ["A Bader charge is not an oxidation state: in a salt it's usually smaller, and in an alloy it also counts how the atoms share the space.", "Our own script averages the atoms' charges, and gives any maximum of the density on a bond between two like atoms of a non-metal or metalloid to those atoms.", "The values leave out spin–orbit coupling.", "The remaining notes are on the crystal's structure and ground state.", "The gap of a halide in r²SCAN+rVV10 is typically 25 to 35% too narrow, by our tests.", "With spin–orbit coupling a gap in r²SCAN+rVV10 is usually too narrow, so it needn't be nearer the real one than the gap without."], "values": {"mean_charges_e": {"Sc": 1.86, "Se": -1.06, "I": -0.6, "Cl": -0.71}, "mean_basin_volumes_Å3": {"Sc": 10.7, "Se": 36.8, "I": 45.0, "Cl": 33.1}}, "structure": {"cell": {"a": 7.921, "c": 6.487}, "sites": [["Sc", "3d", 0.1527, 0.8473, 0], ["Se", "1a", 0, 0, 0.2404], ["I", "1b", "1/3", "2/3", 0.7366], ["I", "3d", 0.5026, 0.4974, 0.2444], ["Cl", "3d", 0.8504, 0.1496, 0.7821]], "relaxed_in": "r²SCAN+rVV10", "starting_structure": "a calculated one from the Open Quantum Materials Database"}, "ground_state": {"method": "r²SCAN+rVV10", "program": "our DFT code", "energy_above_hull_meV_per_atom": 43, "magnetic_order": "none"}, "run_times": {"this_property": ["Our DFT code, r²SCAN+rVV10 single point with Bader charges (11 atoms, 150 k-points): 66 s on 4 vCPUs (Intel Xeon)."]}}